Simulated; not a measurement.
{"formula": "Ti2Pd2Pt5", "space_group": "C2/m", "property": "optical response and colour of a metal", "method": {"name": "r²SCAN", "program": "dft", "known_error": "In our tests on 21 metals, its reflectance near 633 nm missed the measured one by 4 percentage points in the median, but by 19 to 28 in copper, TiN and AuAl₂, and in an earlier test by 38 in VN."}, "notes": ["The spectrum is that of independent particles, without local fields or spin–orbit coupling. The free electrons' damping isn't calculated, but taken as 0.1 eV. The transitions between bands are smeared by 0.1 eV, and their lifetimes, which would smooth peaks and dips, are left out.", "A reflectance is a flat surface's at normal incidence, and the colour is that of its mirror reflection in daylight. They and ε are means over polarisations. The film is free-standing and has that mean ε, and the sunlight is AM1.5G. The sphere is far smaller than the wavelength, and a value for a range is a mean over photon energy. The dip is the lowest clear local minimum from 390 to 750 nm, and its place is only rough.", "The lowest plasmon is taken as the first energy at which ε₁ rises through zero with an ε₂ under 2, or under 5 if that zero is sharp."], "values": {"unscreened_plasma_energy_of_free_electrons_eV": 3.69, "least_unscreened_plasma_energy_over_polarisations_eV": 3.19, "polarisation_of_plasmon_and_onset": "in the direction in which the crystal conducts best", "lowest_plasmon_eV": null, "interband_onset_eV": null, "reflectance_percent": {"450 nm": 64, "550 nm": 61, "633 nm": 59, "650 nm": 58}, "permittivity_at_633_nm": {"ε1": 7.4, "ε2": 33}, "dip_in_reflectance": {"wavelength_nm": 660, "reflectance_percent": 58}, "interband_ε2": {"0.5 eV": 79, "0.75 eV": 57, "1 eV": 47, "1.25 eV": 36, "1.5 eV": 34, "2 eV": 33, "3 eV": 25, "5 eV": 6.9}, "colour_CIELAB": {"L*": 82, "a*": -1, "b*": -3, "C*": 3}, "sunlight_absorbed_by_an_opaque_piece_percent": 37, "daylight_through_a_10_nm_film_percent": 11, "width_of_hyperbolic_range_eV": 0.0, "absorption_of_a_small_sphere_in_water_um2_per_um3": {"400 to 700 nm": 8.1, "700 to 1350 nm": 3.6}, "mean_interband_ε2_from_800_to_2500_nm": 48}, "structure": {"cell": {"a": 8.941, "b": 3.819, "c": 8.411, "beta": 108.91}, "sites": [["Ti", "4i", 0.003, 0, 0.3262], ["Pd", "4i", 0.3344, 0, 0.7788], ["Pt", "2a", 0, 0, 0], ["Pt", "4i", 0.3389, 0, 0.4458], ["Pt", "4i", 0.3407, 0, 0.1206]], "relaxed_in": "r²SCAN", "starting_structure": "a calculated one from the Alexandria database"}, "ground_state": {"method": "r²SCAN", "program": "dft", "energy_above_hull_meV_per_atom": 84, "magnetic_order": "none"}, "notes_on_the_results": {"notes": ["The free electrons' plasma energy is 3.69 eV (4.0 at 30° from a, 3.8 at 49° from c and 3.2 along b). The plasmon is given for light polarised in the direction in which the crystal conducts best. That polarisation's ε₁ first rises through zero at 1.63 eV, but with an ε₂ of 30 that is too damped to count as a plasmon. That polarisation has no plasmon up to 24 eV.", "For light polarised in the direction in which the crystal conducts best, the ε₂ of the transitions between bands is already over 1 at 0.3 eV, the lowest energy that is looked at, so no onset is given.", "The absorption of a small sphere of it in water has no strong, clear peak between 0.5 and 5 eV, but rises to 74 μm² per μm³ by 5 eV. The sphere's plasmon needs ε₁ near −3.5 and a small ε₂.", "From 0.54 eV to 1.63 eV, ε₁ is negative for one polarisation and positive for another, and that is the widest of several such stretches. But to count as hyperbolic it has to be larger in size than ε₂ in both, and no such range is 0.05 eV wide. Within that stretch it comes nearest at 0.83 eV, where ε is −17 + 60i at 22° from c and 16 + 54i along b."]}, "run_times": {"this_property": ["r²SCAN single point with independent-particle optics (9 atoms, 480 k-points, 240-point k-mesh for the optics, 163 bands, k·p interpolation between the k-points): 3.6 min on 4 vCPUs (Intel Xeon)."]}}